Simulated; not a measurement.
{"formula": "Sc4V2Al3C3", "space_group": "C2/c", "property": "relaxed structure and formation energy", "method": {"name": "r²SCAN", "program": "dft", "known_error": "On alloys and other crystals with few anions or none in our tests, it missed measured formation enthalpies by 0.05 eV per atom and volumes by 1.5% on average. Its competing phases and elements may have used any of our builds. Put on one zero, their energies agreed within 0.13 meV per atom in nine of ten, but about one magnetic run in fifty ended in another state."}, "notes": ["A learned potential took the relaxation's first steps, and DFT finished it. No distortion of lower symmetry was looked for, except any that an order of spins or orbitals brings, so the crystal may be unstable against one.", "The hull is built from a list of measured and predicted phases of these elements, in the same method. Most of those were relaxed by a learned potential and then loosely by DFT, which in a few left the potential's cell as it was.", "In our tests the cohesive energies of 22 transition metals missed by 0.4 eV per atom on average, and a compound carries its elements' errors in proportion.", "The states at the Fermi level are averaged over about 0.1 eV.", "A label such as Sc1 counts that element's sites, in the structure's order.", "The formation energy is relative to hcp Sc (ferromagnetic in r²SCAN, unlike the real metal; the moments lower that metal by about 40 meV per Sc atom), bcc V, fcc Al and graphite.", "Our list of phases has no other structure of this formula, so none was compared."], "values": {"formation_energy_eV_per_atom": -0.566, "energy_above_hull_meV_per_atom": 94, "cohesive_energy_eV_per_atom": 5.49, "band_gap_eV": 0.0, "states_at_fermi_level_per_eV_per_atom": 0.49, "unenhanced_sommerfeld_coefficient_mJ_per_K2_per_mol_of_atoms": 1.16, "density_g_per_cm3": 3.64, "volume_Å3_per_atom": 15.14, "magnetic_order": "none", "dimensions_of_bonding": 3, "is_polar": false, "nearest_neighbours_Å": {"V–C": 1.99, "Sc–C": 2.26, "Al–Al": 2.66}, "neighbours": {"Sc1 and Sc2": "3 C at 2.26 to 2.31 Å, 3 Al at 2.93 to 2.99 Å, 4 V at 2.94 to 3.29 Å and 5 Sc at 3.11 to 3.28 Å", "V": "3 C (2 at 1.99 and 1 at 2.04 Å), 1 V at 2.77 Å, 3 Al (1 at 2.89, 1 at 2.90 and 1 at 2.93 Å) and 8 Sc at 2.94 to 3.29 Å", "Al1 and Al2": "2 Al at 2.66 Å, 2 V at 2.89 to 2.93 Å and 4 Sc at 2.93 to 2.99 Å", "C1": "2 V at 2.04 Å (180° apart) and 4 Sc at 2.26 Å [CV₂Sc₄ octahedron, angles 86 to 94°]", "C2": "2 V at 1.99 Å (88° apart) and 4 Sc (2 at 2.27, 1 at 2.30 and 1 at 2.31 Å) [CV₂Sc₄ octahedron, angles 85 to 101°]"}, "lowest_mixture_of_other_formulas": [{"formula": "Sc2V4Al3C3", "space_group": "C2/c", "share_of_atoms": 0.5, "formation_energy_eV_per_atom": -0.656, "structure_is_from": "OQMD"}, {"formula": "Sc3AlC", "space_group": "Pm-3m", "share_of_atoms": 0.24, "formation_energy_eV_per_atom": -0.695, "structure_is_from": "the Materials Project"}, {"formula": "Sc5Al3C4", "space_group": "P4/mbm", "share_of_atoms": 0.231, "formation_energy_eV_per_atom": -0.649, "structure_is_by_analogy": true}, {"formula": "ScAl2", "space_group": "Fd-3m", "share_of_atoms": 0.029, "formation_energy_eV_per_atom": -0.53, "structure_is_from": "the Materials Project"}], "energy_above_that_mixture_meV_per_atom": 94}, "structure": {"cell": {"a": 9.522, "b": 5.518, "c": 14.218, "beta": 103.44}, "sites": [["Sc", "8f", 0.1157, 0.0731, 0.0924], ["Sc", "8f", 0.2128, 0.0887, 0.4076], ["V", "8f", 0.0634, 0.412, 0.9284], ["Al", "4e", 0, 0.861, 0.25], ["Al", "8f", 0.1392, 0.4446, 0.2481], ["C", "4c", 0.25, 0.25, 0], ["C", "8f", 0.0749, 0.2752, 0.4999]], "relaxed_in": "r²SCAN", "before_relaxation": {"source": "a calculated one from the Open Quantum Materials Database", "space_group": "C2/c", "cell": {"a": 9.539, "b": 5.532, "c": 14.24, "beta": 103.5}, "sites": [["Sc", "8f", 0.1157, 0.0731, 0.0924], ["Sc", "8f", 0.2128, 0.0883, 0.4076], ["V", "8f", 0.0633, 0.4121, 0.9285], ["Al", "4e", 0, 0.8598, 0.25], ["Al", "8f", 0.1396, 0.4426, 0.2479], ["C", "4c", 0.25, 0.25, 0], ["C", "8f", 0.0755, 0.2733, 0.4999]]}}, "notes_on_the_results": {"notes": ["Through its 3 C, each Sc shares edges with 2 Sc and 1 V, and corners with 5 Sc (Sc–C–Sc 86 to 180°) and 4 V. Through its 3 C, V shares edges with 2 Sc and 1 V, and corners with 8 Sc and 1 V (V–C–V 180°). That count leaves out Al.", "No lower state came from starting with parallel or opposed spins."]}, "run_times": {"relaxation_and_ground_state": ["The learned potential PET-OMat, first guess at the structure, which DFT may not use (24 atoms): 15 s on 4 vCPUs (AMD EPYC).", "r²SCAN single point, 13 runs: from 5 s (24 atoms, 90 k-points, light settings) to 58 s (48 atoms, 48 k-points, spin-polarised, light settings) on 16 vCPUs, summing to 4.1 min.", "r²SCAN relaxation (24 atoms, 120 k-points, 6 steps): 11 s on 16 vCPUs (AMD EPYC).", "r²SCAN single point with band energies (24 atoms, 144 k-points, bands at 164 k-points): 18 s on 16 vCPUs (AMD EPYC).", "Together these used 74 vCPU-minutes."]}}